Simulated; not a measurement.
{"formula": "Li2ZnSnSe4", "space_group": "Pc", "property": "point defect", "of": {"defect": "Cu on Zn's site"}, "method": {"name": "HSE06 supercell at one k-point, with the atoms held where r²SCAN left them after a search in PBEsol, and corrected for its size", "program": "VASP 6.6.1, with our DFT code for the band gap and the permittivities, and pydefect 0.10.1 for the correction", "known_error": "Twelve levels of V to Ni in five semiconductors, none an oxide or halide, lay 0.2 eV too near the valence band on average and up to 0.75."}, "notes": ["Charges from +3 to −3 were calculated, in a supercell of 48 atoms whose images lie 9.8 Å apart. There, at one mean-value k-point, away from Γ, VASP relaxed 22 defect structures with PBEsol, and then, with r²SCAN, the best at each charge that the defect held. A relaxation stops, often at its first step in the second functional, once it is predicted to gain under 4 meV more in the first or 8 meV in the second, and that gain is counted. One that runs out of steps may have up to 50 meV left. The size correction (after Kumagai and Oba) uses a static permittivity of 7.5 to 8.3 by axis.", "Where Cu has a partly filled d or f shell, its levels are less sure, since its structures and spins come from semilocal functionals, and a hybrid too can misplace such a shell.", "Only the nearest neighbours are listed, so longer bonds may be left out.", "The remaining notes are on the crystal's structure and ground state.", "The gap in r²SCAN is typically 20 to 30% too narrow, by our tests."], "caution": "Some of these results are doubtful; see the notes after them.", "structure": {"cell": {"a": 6.732, "b": 7.068, "c": 10.738, "beta": 128.78}, "sites": [["Li", "2a", 0, 0.1598, 0], ["Li", "2a", 0.2534, 0.335, 0.755], ["Zn", "2a", 0.7475, 0.3249, 0.2509], ["Sn", "2a", 0.4995, 0.1729, 0.5028], ["Se", "2a", 0.1166, 0.1822, 0.4982], ["Se", "2a", 0.382, 0.3277, 0.2515], ["Se", "2a", 0.6275, 0.1673, 0.0086], ["Se", "2a", 0.8689, 0.3455, 0.7507]], "relaxed_in": "r²SCAN", "starting_structure": "a measured one from the Crystallography Open Database"}, "values": {"host_band_gap_eV": 2.57, "stable_charges": [0, -1], "transition_levels": [{"charges": "0/-1", "above_valence_band_eV": 1.06, "below_conduction_band_eV": 1.51}]}, "ground_state": {"method": "r²SCAN", "program": "our DFT code", "energy_above_hull_meV_per_atom": 0, "magnetic_order": "none"}, "notes_on_the_results": {"notes": ["VASP then ran HSE06 on four of the defect's structures and on the perfect cell, with the atoms held. Those are the states that were stable in r²SCAN or might become so, with any other spin that lay lowest in PBEsol but that neither of the two could hold, and the hybrid hasn't tested any other charge. The valence-band top is the perfect cell's highest level, moved by r²SCAN's step from its k-point to the true top, and the gap of 2.6 eV is HSE06's by our DFT code. These values leave out spin–orbit coupling, which narrows the ground state's gap by 0.10 eV.", "As the Fermi level rises through the gap, the defect's charge goes from 0 to −1. (0/−1) lies 1.06 eV above the valence-band top and 1.51 eV below the conduction-band bottom. No positive state was found to be stable in the gap (though the crossing (+1/0) lies only 0.07 eV inside the valence band).", "Counting from the valence-band top, the study from r²SCAN's energies, in the same gap, has (+1/0) at 0.21 eV; (0/−1) at 1.14 eV.", "At a charge of −1, it has 4 Se at 2.40 Å, where Zn had 4 Se at 2.46 Å. At a charge of 0, with one unpaired electron and 52% of the atoms' spin on one Cu, it has 4 Se at 2.38 to 2.41 Å, where Zn had 4 Se at 2.46 Å.", "In r²SCAN another spin lay about as low at a charge of +1. The hybrid may not have been run with that spin, so such a charge may be more stable than it seems here.", "HSE06 often makes so wide a gap too narrow, by a few tenths of an eV or, in the widest, by over 2 eV, so levels may lie further from one edge or both than is given, and one just inside the true gap may be missed."]}, "run_times": {"this_property": ["Our DFT code, r²SCAN single point (16 atoms, 36 k-points): 26 s on 4 vCPUs (Intel Xeon).", "Our DFT code, HSE06 single point with band energies (16 atoms, 36 k-points, bands at 3 k-points): 4.6 min on 16 vCPUs (Intel Xeon).", "Our DFT code, r²SCAN single point with band energies (16 atoms, 54 k-points, bands at 4 k-points): 28 s on 4 vCPUs (Intel Xeon).", "Our DFT code, r²SCAN DFPT Γ-point phonons, permittivity and Born charges with their ground state (16 atoms, 36 k-points, further k-points of its own for the field's response): 2.0 min on 16 vCPUs (AMD EPYC).", "pydefect, finite-size charge corrections, 29 runs: 2 to 4 s each on 4 vCPUs, summing to 68 s.", "Its runs, timed or not, include those on the perfect crystal, and the semilocal search for the defect's structures."]}}